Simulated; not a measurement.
{"material": "amorphous Al₆₃Zr₃₇ oxide", "nominal_atomic_percent": {"Al": 23.46, "O": 62.76, "Zr": 13.78}, "how_its_cells_were_made": "The learned potential PET-MAD-S 1.6 cooled 6 melts of about 102 atoms (starting temperature 3500 to 3900 K) at 77 to 85 K/ps, with its pressure corrected to DFT's, to 45% of their starting temperature, and then to 300 K in a few ps. VASP, in r²SCAN+rVV10 without spin, then relaxed each glass's atoms and volume at 0 K. Springs kept the hot anions from pairing. So fast a quench leaves more disorder than a real glass has, and the composition may really crystallise or unmix.", "cell": "Number 3 of 6. One cell's values scatter about the glass's.", "atoms_in_the_cell": {"Al": 24, "O": 64, "Zr": 14}, "structure": {"method": "A learned potential's quench, last relaxed in r²SCAN+rVV10 by our DFT code.", "cubic_cell_side_angstrom": 10.589, "positions_angstrom": {"Al": [[1.09, 4.9, 4.5], [1.01, 3.47, 1.62], [3.54, 2.92, 3.58], [5.86, 2.44, 6.19], [0.04, 1.23, 7.62], [10.02, 2.26, 10.53], [3.25, 4.87, 10.24], [4.99, 10.56, 0.76], [2.6, 2.42, 6.1], [7.05, 6.41, 0.59], [6.5, 8.94, 2.53], [8.13, 0.66, 5.59], [6.05, 1.8, 2.2], [2.01, 10.09, 7.06], [4.51, 9.41, 8.57], [1.09, 4.11, 8.72], [9.17, 6.22, 8.64], [4.51, 7.07, 4.2], [6.1, 4.7, 2.93], [4.32, 7.6, 0.31], [6.17, 7.07, 8.35], [2.13, 7.75, 5.45], [2.49, 1.25, 1.26], [8.12, 3.72, 0.97]], "O": [[0.11, 2.48, 3.04], [8.8, 0.74, 8.74], [0.4, 10.15, 8.03], [5.5, 8.46, 7.48], [7.45, 7.64, 1.73], [9.88, 3.78, 0.98], [8.29, 9.25, 10.17], [5.22, 3.16, 3.06], [2.7, 2.82, 2.06], [3.03, 5.79, 8.69], [1.9, 0.02, 2.45], [3.48, 8.36, 9.55], [8.44, 4.85, 7.72], [3.51, 0.69, 10.57], [7.64, 2.66, 2.31], [5.96, 6.77, 5.27], [5.38, 4.14, 5.57], [4.51, 0.75, 2.4], [5.73, 5.57, 7.61], [1.39, 4.91, 2.71], [8.2, 2.78, 10.05], [10.16, 7.81, 9.09], [0.91, 6.71, 4.64], [9.62, 9.26, 2.08], [0.05, 9.52, 4.39], [5.22, 8.84, 4.01], [10.53, 2.67, 8.75], [2.66, 9.5, 5.48], [1.63, 4.26, 10.44], [5.78, 6.95, 10.08], [5.87, 1.75, 0.37], [7.88, 7.41, 8.02], [4.95, 5.99, 2.95], [1.1, 7.72, 0.47], [3.44, 6.52, 5.64], [4.86, 8.85, 1.39], [0.3, 5.64, 8.5], [3.5, 0.05, 7.92], [10.17, 4.29, 5.05], [6.38, 0.86, 5.52], [10.19, 6.83, 2.35], [8.27, 9.72, 6.46], [9.31, 0.94, 0.95], [1.76, 8.14, 7.22], [2.9, 7.9, 3.48], [6.4, 2.18, 8.01], [1.48, 1.21, 6.61], [7.7, 9.07, 3.9], [1.01, 1.84, 0.57], [2.09, 3.78, 7.31], [7.59, 4.79, 3.9], [9.34, 1.66, 6.52], [8.43, 7.1, 5.44], [5.66, 10.29, 9.61], [4.21, 3.56, 9.68], [6.78, 4.84, 1.24], [2.59, 3.88, 4.86], [8.84, 1.04, 4.06], [6.72, 10.54, 1.74], [7.6, 3.18, 5.9], [8.58, 6.17, 10.35], [4.18, 2.52, 6.98], [3.33, 1.48, 4.63], [3.3, 6.25, 0.8]], "Zr": [[3.93, 4.88, 6.85], [10.38, 0.39, 2.83], [9.57, 7.91, 0.65], [7.64, 0.62, 10.5], [6.78, 8.54, 5.61], [1.65, 7.28, 9.01], [7.27, 5.32, 5.9], [8.97, 3.12, 4.04], [1.68, 6.82, 2.22], [8.3, 2.84, 7.91], [9.52, 8.0, 3.93], [9.06, 9.31, 8.29], [4.6, 1.78, 9.05], [3.45, 10.15, 3.74]]}}, "density": {"method": "The volume that VASP's r²SCAN+rVV10 gave after the learned potential's quench.", "known_error": "It was 4% from the measured density (root mean square) in 45 oxide glasses and dense films.", "g_per_cm3": 4.12}, "thermal_conductivity": {"method": "Calculated by the harmonic theory of Allen and Feldman, in r²SCAN+rVV10 without spin, by our plane-wave PAW DFT code. That relaxed the cell's atoms again at its volume, to 0.003 eV/Å, and found its force constants by perturbation theory, at 500 eV and Γ. They were interpolated to 4×4×4 wavevectors, with the long-ranged forces of the Born charges. A mode's diffusivity sums its couplings to the others by the heat flux, and we gave that sum's delta function a Gaussian's standard deviation of 1.4 meV, which is four spacings of the lower half of the modes. The modes have Bose–Einstein statistics, and the structure is frozen at every temperature. Anharmonicity, the long free paths of sound waves, any electrons' heat and a film's interfaces are left out.", "known_error": "It usually reads low, and it failed its check on films. For about 55 bulk oxide glasses at room temperature, it gave a median 0.8 of the measured value, and 0.65 to 1.1 for eight in ten. About a quarter of those were measured as diffusivities, which we multiplied by our own heat capacities. For 19 oxide and nitride films the median was 0.8 too, but that range was 0.5 to 1.6, and it predicted the changes between one laboratory's films no better than assuming none. In–Zn and In–Ga–Zn oxides read 0.45 to 0.75, and no oxide of Hf or Zr could be checked. Other temperatures are nearly unchecked, and the cold values can be much lower still, as Si₃N₄'s was at 100 K.", "at_300_k_w_per_m_k": 1.13, "along_x_y_and_z_at_300_k_w_per_m_k": [1.17, 1.14, 1.09], "by_temperature_w_per_m_k": {"100 K": 0.472, "150 K": 0.715, "200 K": 0.9, "250 K": 1.04, "300 K": 1.13, "400 K": 1.26, "500 K": 1.33, "600 K": 1.37}}, "dielectric_response": {"method": "Perturbation theory in r²SCAN+rVV10 by our DFT code, on a shifted 2×2×2 mesh, with the ions' part from the harmonic modes at Γ. One soft mode can dominate that part in a cell.", "known_error": "These weren't themselves checked against measurements. In 356 oxide cells both constants were a median 2% above those of a method in VASP, whose static constant erred by about 25% against measured oxides. That one was 1.6 to 1.8 times too high for five of nine films with much La or Zr, and only 0.4 to 0.6 of the four highest measured constants, those of Nb₂O₅, SrTa₂O₆, LaLuO₃ and a bismuth borate.", "electronic_dielectric_constant": 3.55, "static_dielectric_constant": 12.7, "mean_born_charges_e": {"Al": 2.88, "O": -2.12, "Zr": 4.78}}, "run_times": ["r²SCAN+rVV10 relaxation, perturbation theory with a field and Allen–Feldman sums in our DFT code (102 atoms): 436 s on 16 vCPUs (AMD EPYC)."]}